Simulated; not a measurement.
{"step": "acac* → CH3C(CH)O* + CH3CO*", "abbreviations": {"acac": "acetylacetonate, C5H7O2"}, "face": "Mo(110)", "about": "Part of a network of reactions for the thermal atomic layer deposition of Mo on itself. The slab was cut from the crystal at rev-vdW-DF2's lattice (a = 3.149 Å), and is 6.7 Å thick, with its lowest 50% of atoms held. In rev-vdW-DF2's tests of this slab with Cl, CO and an adatom, a finer k-mesh than the energies' moved an energy of adsorption by up to 0.03 eV (1.5%), a wider cell (where the site was the same) by 0.02 eV (0.8%), and more held layers by 0.02 eV (0.9%), where the percentages are of those energies' mean size. ", "method": "Plane-wave PAW DFT in our DFT code. rev-vdW-DF2 made the structures and vibrations, from starts that learned potentials proposed, and r²SCAN+rVV10, optB88-vdW and RPBE are single points on those structures. optB88-vdW is close kin to rev-vdW-DF2, so their agreement shows little, and RPBE has no dispersion, so it binds large fragments too weakly. A star marks what is adsorbed. Each fragment is alone in its cell on a clean face, where a film that grows is crowded and rough. Energies are electronic, with no zero-point energy unless they say so. The slab is Mo64, with its lowest 32 atoms held, in a cell of 1.12 nm² by 25 Å, with a dipole correction. Its k-mesh is 2×2 shifted for structures and 3×3 for energies, which are extrapolated from a Gaussian smearing of 0.2 eV. Each energy had a search for lower electronic states. rev-vdW-DF2's also tested for a magnet, and the other methods have spin only where it found one. Wavenumbers are with the slab held still, so by the reduced mass the stretch of a bond to one of its atoms is too low, by up to about half where that atom is much the lighter. Reactants and products are each at their lowest found, and apart, from runs that aren't among those timed here. Atoms count as bonded within 1.22 times the sum of their covalent radii plus 0.1 Å, and hollows of different stacking aren't told apart.", "search": "The learned potential PET-MAD began 18 scans and 40 guesses with the bonds half made, and refined the lowest, which it also tried at 24 other places. Another learned potential climbed from 32 copies of the lowest tops. DFT tried 3 of the lowest paths, and a lower one may exist. Moves between sites and conformers are taken to be faster than the step. One calculator jumped between all these structures, which is the likely cause of any warning on its trajectory's energy.", "known_errors": ["Against 15 barriers of small molecules on Ru, Rh, Ir and NiAl, derived from measurements (three are those of functionals that match molecular beams, one of them RPBE), the mean absolute error was 0.41 eV (46% of the mean size) in rev-vdW-DF2, 0.50 (55%) in r²SCAN+rVV10, 0.35 (39%) in optB88-vdW and 0.16 (18%) in RPBE. On average rev-vdW-DF2 put the 7 from the gas 0.56 eV (77%) too low, the 5 splittings on the surface 0.29 eV (31%) too low and the 3 recombinations 0.28 eV (22%) too high. In rev-vdW-DF2, 29 differences between them of over 0.2 eV (0.87 on average) were 58% off, and 86% had the right sign. So rev-vdW-DF2 missed our pass mark (0.2 eV and 25%, with differences under 50% off and 85% right in sign). RPBE met it. Trends between faces are barely tested. No measured case had a halogen, a precursor or a large ligand, or was on Mo or a silicide.", "A random 162 steps were searched again on PET-MAD alone, about three times as hard and from another seed. In rev-vdW-DF2 its top was over 0.1 eV lower (about 14% of a typical barrier) in 24, and that much higher in 11. Only 10 of the lower ones were converged saddles that lead to the products, and those were at most 0.5 eV lower.", "As a test of the program alone, VASP made r²SCAN+rVV10 single points on the same structures for 1099 steps of smaller fragments without spin. Its barriers differed from our DFT code's by a mean 0.004 eV (0.6% of their mean size), and by at most 0.03."], "outcome": "The top is a saddle that was converged on DFT's forces, with a negative curvature along its mode. DFT relaxations from its two sides gave the structures before and after it. Those could stop at 0.05 eV/Å, so either may be a shelf and no true minimum.", "top_above_the_reactants_eV": {"rev-vdW-DF2": 0.47, "r²SCAN+rVV10": 0.45, "optB88-vdW": 0.49, "RPBE": 0.41, "range": "0.08 eV, 18% of their mean size (0.04 eV without RPBE)"}, "reaction_energy_eV": {"rev-vdW-DF2": -0.4, "r²SCAN+rVV10": -0.48, "optB88-vdW": -0.31, "RPBE": -0.47, "range": "0.17 eV, 41% of their mean size (0.17 eV without RPBE)", "signs": "agree"}, "rates": {"about": "By transition-state theory, at kT/h over the highest in free energy of the top and the two sides, with no tunnelling, diffusion or count of equivalent paths. Where two fragments meet, a constant is per site, and is to be multiplied by both coverages. The adsorbate's atoms vibrate harmonically on a rigid slab, with imaginary modes and those under 50 cm⁻¹ raised to that, which understates the entropy of what is loosely bound.", "°C": [200, 300, 400], "forward": {"rev-vdW-DF2_zero_point_change_to_the_top_eV": -0.05, "rev-vdW-DF2_prefactor_over_the_top_at_300_°C_per_s": "7.3e+12", "log10_rate_constant_per_s": {"rev-vdW-DF2": [8.3, 9.2, 9.8], "r²SCAN+rVV10": [8.5, 9.3, 9.8], "optB88-vdW": [8.1, 9.0, 9.6], "RPBE": [8.9, 9.7, 10.2], "range": [0.8, 0.7, 0.6], "range_without_RPBE": [0.4, 0.3, 0.2]}}, "backward": {"rev-vdW-DF2_zero_point_change_to_the_top_eV": 0.07, "rev-vdW-DF2_prefactor_over_the_top_at_300_°C_per_s": "2.3e+12", "log10_rate_constant_per_s": {"rev-vdW-DF2": [2.4, 4.1, 5.3], "r²SCAN+rVV10": [1.6, 3.5, 4.8], "optB88-vdW": [3.1, 4.7, 5.8], "RPBE": [2.2, 4.0, 5.2], "range": [1.5, 1.2, 1.0], "range_without_RPBE": [1.5, 1.2, 1.0]}}}, "in_rev-vdW-DF2": {"apart": {"acac*": "C to 1 Mo (×2); O to 2 Mo (×2); C to 2 Mo", "CH3CO*": "C to 3 Mo; O to 2 Mo", "CH3C(CH)O*": "C to 3 Mo; C to 2 Mo; O to 2 Mo"}, "along_the_path": {"before": {"eV_against_the_top_on_the_structures_mesh": -0.42, "parting_C5–C7_Å": 1.46, "bonded": "C to 1 Mo (×2); O to 2 Mo (×2); C to 2 Mo"}, "top": {"eV_against_the_top_on_the_structures_mesh": 0.0, "parting_C5–C7_Å": 1.96, "bonded": "C to 1 Mo (×2); O to 2 Mo (×2); C to 2 Mo"}, "after": {"eV_against_the_top_on_the_structures_mesh": -0.73, "parting_C5–C7_Å": 2.94, "bonded": "C to 3 Mo; O to 2 Mo; C to 2 Mo; C to 1 Mo; O to 3 Mo"}}, "at_the_top": {"bonds_to_the_slab_Å": {"C5–Mo(s)": [2.11], "O6–Mo(s)": [2.16, 2.2], "C7–Mo(s)": [2.22, 2.34], "C9–Mo(s)": [2.48], "O14–Mo(s)": [2.11, 2.16]}, "own_bonds_Å": {"C1–C5": 1.51, "C5–O6": 1.37, "C7–C9": 1.42, "C9–C10": 1.5, "C9–O14": 1.38}, "bader_charge_e": -1.72, "bader_charges_e": {"C1": 0.03, "C5": 0.26, "O6": -1.1, "C7": -0.4, "C9": 0.41, "C10": 0.04, "O14": -1.11}, "work_function_eV": {"clean": 4.84, "with_it": 4.09}, "d_band_centre_of_the_bonded_atoms_when_clean_eV": -0.21, "largest_move_of_a_slab_atom_Å": 0.21, "wavenumbers_cm-1": "292i 96 118 143 154 185 216 218 242 261 294 337 353 430 504 536 572 609 812 881 893 965 981 998 1059 1078 1109 1213 1329 1334 1350 1409 1416 1417 1429 2915 2920 2981 2996 3005 3037 3039", "structure_Å": "C1 0.00 0.00 3.23; H2 -0.65 0.36 4.05; H3 1.02 0.39 3.36; H4 0.04 -1.10 3.29; C5 -0.58 0.39 1.90; O6 -1.88 0.00 1.75; C7 -0.50 2.34 1.88; H8 0.32 2.58 2.56; C9 -1.71 3.01 2.21; C10 -1.86 3.86 3.44; H11 -0.92 4.36 3.70; H12 -2.64 4.63 3.28; H13 -2.18 3.22 4.28; O14 -2.90 2.58 1.68; Mo(s) 0.19 1.20 0.10; Mo(s) -1.70 -1.41 0.06; Mo(s) -2.77 1.09 0.12; Mo(s) -0.75 3.78 0.05; Mo(s) -3.60 3.74 0.07"}}, "run_times": ["a search for a fragment's poses with the learned potential PET-MAD (78 atoms): 372 s on 16 vCPUs (AMD EPYC).", "a search for a step's saddles with the learned potential PET-MAD (78 atoms): 540 s on 16 vCPUs (AMD EPYC).", "rev-vdW-DF2 search for a saddle and its ends in our DFT code, with the learned potential PET-MAD choosing the steps, 2 runs (78 atoms): 616 to 624 s each on 16 vCPUs (AMD EPYC, Intel Xeon).", "rev-vdW-DF2 relaxation of a slab in our DFT code (64 atoms): 29 s on 16 vCPUs (AMD EPYC).", "rev-vdW-DF2 single point on a slab in our DFT code, with a search for lower electronic states, 3 runs (64 to 78 atoms): 20 to 447 s each on 16 vCPUs (AMD EPYC, Intel Xeon).", "r²SCAN+rVV10 single point on a slab in our DFT code, with a search for lower electronic states, 2 runs (64 to 78 atoms): 166 to 528 s each on 16 vCPUs (AMD EPYC, Intel Xeon).", "optB88-vdW single point on a slab in our DFT code, with a search for lower electronic states, 2 runs (64 to 78 atoms): 41 to 72 s each on 16 vCPUs (AMD EPYC, Intel Xeon).", "RPBE single point on a slab in our DFT code, with a search for lower electronic states, 2 runs (64 to 78 atoms): 45 to 63 s each on 16 vCPUs (AMD EPYC).", "searches for saddles and their ends with a learned potential, and not DFT (78 atoms): 7 s on one shared H100.", "rev-vdW-DF2 force constants of an adsorbate by finite differences in our DFT code, 3 runs (78 atoms): 395 to 2,798 s each on 16 vCPUs (AMD EPYC, Intel Xeon)."]}